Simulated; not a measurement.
{"material": "amorphous SiO₂/largely crystalline HfO₂ with an oxide layer of 75% Tb and 25% Pr", "family": "dipole layers between amorphous silica and largely crystalline hafnia", "design": {"dopant": "Pr", "codopant": "Tb", "share": 75}, "added_cations_1e14_per_cm2": {"Pr": 1.81, "Tb": 5.44}, "method": "Learned potentials made this structure. NEP89 quenched the two films, and PET-MAD relaxed them, and then, with every mass set to 25 u, melted the middle of the stack at 5000 K, held it at 3200 K for 4.5 ps, cooled it to 1400 K in 9 ps and then to 100 K, and relaxed it. r²SCAN in our DFT code at 500 eV (PAW, Γ point, dipole correction) then relaxed it for up to 12 steps, towards 0.12 eV/Å. Atoms tagged 0 stayed where the potentials put them, and those tagged 2 moved as one body. The undoped stacks' and crystalline oxides' values were calculated beforehand in our DFT code, with the same PAW files. A threshold shift is the vacuum step of a blank, which is the same stack with a layer of HfO₂, less this stack's. The learned potential is poor for open 4f shells, so it melted La in place of Pr, and only the DFT relaxation tells the two apart. There Pr is trivalent, with its 4f electrons held in the core, so their levels are left out of the gap. The learned potential is poor for open 4f shells, so it melted Y in place of Tb, and only the DFT relaxation tells the two apart. There Tb is trivalent, with its 4f electrons held in the core, so their levels are left out of the gap.", "check_against_measurements": "This method missed its check: for six elements, differences between mean shifts were 0.32 V off, where 0.25 was allowed and predicting no change gives 0.44. That supports a large change's direction, and not its size. The other quantities are unchecked. No measured shift was compared for Pr. No measured shift was compared for Tb.", "limits": "There is no silicon channel, gate metal or fixed charge, and the layer was put at the interface by hand. The potentials have no explicit long-range electrostatics. PET-MAD's energies favour large dipoles more than r²SCAN's do, so it probably exaggerates differences between layers. The slab's free faces can set its gap. The melt's height is fixed by an assumed volume for each oxide, which the added thickness mostly repeats.", "note": "This is one small glass. Its step scatters from glass to glass by 0.6 to 1.2 V, depending on the layer, so only the mean of many is a prediction. A state's shares are as our DFT code divides it among the atoms, and another division would give other shares.", "caution": "Some of these results are doubtful; see the notes after them.", "zero_of_the_shifts": "The blank only adds HfO₂ to HfO₂, which should shift nothing, yet its vacuum step lies 0.26 ± 0.05 V from that of the stack with no layer, for an unknown cause. So the zero of these shifts is unsure by about that much, and those from the blank were mostly more negative than the measured ones.", "threshold_shift_of_all_cells_V": {"mean": -0.464, "standard_error": 0.074, "cells": 128, "mean_from_the_stack_with_no_layer": -0.199}, "r2SCAN": {"vacuum_step_hafnia_less_silica_eV": -0.616, "slab_gap_eV": 4.333, "highest_filled_state_shares": {"O": 0.95, "Si": 0.0, "Hf": 0.05, "Tb": 0.0, "Pr": 0.0}, "lowest_empty_state_shares": {"O": 0.53, "Si": 0.04, "Hf": 0.16, "Tb": 0.1, "Pr": 0.17}, "threshold_shift_V": -0.749, "largest_force_left_eV_per_angstrom": 0.075, "dopants": {"Pr": {"effective_coordination_number": 5.03, "oxygen_bond_angstrom": 2.451, "share_of_its_oxygens_on_Si": 0.5, "share_of_its_oxygens_on_Hf": 0.5}, "Tb": {"effective_coordination_number": 5.44, "oxygen_bond_angstrom": 2.284, "share_of_its_oxygens_on_Si": 0.48, "share_of_its_oxygens_on_Hf": 0.63}}, "Si_O_Si_bridges": 41, "oxygens_on_one_Si": 14, "O_O_bonds": 0}, "structure_from_the_learned_potentials": {"cell_angstrom": [10.5, 10.5, 30.0], "elements": "O O O O O Si Si O Si Si Si Si O O O O O O Si O O O Si O Si Si O Si Si O O O O O O Si O O O O Si O O O O Si Si Si O O O Si Si Si O O O O O O O Si O O O Si O O Si Si O O Hf O O O Hf Hf O O O O Hf O O Hf O O Hf O Hf O O O Hf O O O O O Hf Hf O O O O O O O Hf O O O O O O O Hf Hf Hf Hf O O O O O Hf O O Hf Hf O O Hf Hf O O Hf Hf O Hf Hf O O O O O O Tb Tb Tb Pr O Tb Pr Tb O O O O O O O Tb", "tags": "00011101110100101100001110110011101000110001010010101100001001111000111112211211212111211122221112222112222221121112112221112222221211211211122111111111111111111111", "positions_angstrom": [[0.65, 7.372, 8.934], [7.923, 1.244, 9.163], [8.606, 9.774, 6.15], [2.285, 3.372, 12.416], [3.061, 9.735, 10.904], [7.846, 6.689, 10.307], [7.054, 9.508, 6.592], [6.652, 6.821, 11.364], [8.086, 2.84, 9.519], [5.859, 7.169, 12.756], [3.577, 5.791, 7.525], [3.662, 8.453, 11.687], [9.646, 9.429, 8.457], [1.666, 3.479, 5.598], [8.782, 8.061, 10.422], [0.365, 2.667, 7.696], [10.479, 4.505, 12.556], [3.818, 7.252, 10.616], [6.63, 6.561, 7.328], [2.725, 1.775, 7.219], [2.504, 6.864, 6.926], [7.392, 6.573, 8.772], [2.248, 1.865, 12.99], [1.434, 1.756, 14.378], [6.249, 3.681, 16.974], [6.426, 0.661, 8.9], [5.709, 0.572, 10.332], [9.222, 4.243, 11.594], [10.016, 9.482, 6.889], [9.395, 3.806, 5.825], [9.42, 3.121, 10.434], [8.873, 5.573, 10.772], [0.815, 10.422, 16.253], [0.58, 0.2, 6.706], [8.1, 3.841, 12.697], [1.262, 1.297, 7.709], [8.175, 3.65, 8.138], [7.003, 2.709, 5.899], [6.797, 3.285, 10.325], [8.924, 1.247, 12.42], [0.353, 3.848, 6.549], [1.536, 0.612, 9.138], [5.041, 6.431, 7.616], [1.427, 0.965, 11.882], [3.737, 4.37, 6.779], [3.226, 6.731, 13.922], [5.783, 1.675, 6.208], [3.136, 2.977, 6.214], [6.453, 1.839, 12.98], [4.432, 2.27, 5.481], [3.818, 1.524, 13.051], [7.929, 3.869, 6.552], [3.337, 5.689, 10.479], [1.634, 10.457, 10.63], [6.676, 9.743, 8.165], [6.801, 7.912, 6.423], [5.627, 1.62, 7.842], [6.175, 0.134, 5.766], [4.324, 4.533, 10.91], [0.434, 5.36, 7.166], [0.163, 8.031, 6.473], [10.174, 8.475, 9.633], [0.452, 9.343, 10.75], [8.451, 2.081, 14.745], [2.77, 8.049, 13.01], [0.928, 6.899, 7.379], [2.892, 5.455, 8.956], [7.207, 5.324, 6.441], [7.997, 2.316, 13.213], [1.546, 4.793, 12.53], [1.905, 5.684, 11.261], [9.568, 7.707, 16.576], [8.496, 1.945, 16.924], [1.515, 0.168, 22.506], [10.259, 8.273, 24.516], [5.286, 4.079, 18.255], [4.801, 9.988, 17.006], [3.262, 1.584, 22.99], [3.628, 1.092, 16.304], [5.316, 4.127, 15.724], [6.764, 0.214, 24.461], [10.3, 0.933, 20.833], [10.26, 6.833, 22.993], [3.366, 9.372, 20.393], [3.327, 1.387, 20.825], [7.225, 7.893, 19.088], [5.011, 7.947, 22.703], [4.978, 0.647, 18.642], [1.635, 0.215, 20.27], [3.058, 6.669, 20.879], [5.012, 9.421, 24.091], [8.522, 5.419, 22.507], [3.261, 0.215, 24.462], [8.508, 7.945, 22.705], [1.658, 1.798, 16.56], [3.292, 4.215, 20.142], [5.2, 8.673, 12.282], [6.758, 8.273, 24.519], [5.011, 2.699, 22.699], [6.763, 5.464, 24.462], [5.012, 4.17, 24.09], [1.442, 5.317, 20.365], [10.336, 2.763, 16.686], [10.264, 5.464, 24.466], [3.262, 5.466, 24.464], [3.262, 8.275, 24.517], [8.523, 0.167, 22.507], [1.514, 5.418, 22.507], [10.264, 0.213, 24.464], [10.222, 9.268, 17.507], [10.243, 4.361, 19.522], [8.512, 2.696, 22.704], [1.116, 9.096, 19.079], [1.8, 1.313, 18.582], [1.727, 6.216, 18.525], [1.511, 7.946, 22.706], [6.398, 2.053, 16.762], [2.897, 7.852, 19.147], [3.26, 6.835, 22.992], [6.759, 6.834, 22.993], [1.512, 9.42, 24.092], [6.84, 7.344, 13.964], [10.3, 6.466, 20.947], [2.574, 3.578, 17.118], [5.016, 0.172, 22.506], [10.264, 3.023, 24.514], [8.512, 9.419, 24.092], [6.76, 3.025, 24.515], [1.514, 2.696, 22.702], [1.514, 4.169, 24.091], [8.372, 0.321, 20.321], [3.264, 3.024, 24.516], [6.786, 6.688, 20.786], [5.126, 5.244, 20.288], [6.761, 1.586, 22.991], [8.827, 9.195, 19.066], [8.793, 10.449, 16.407], [8.515, 4.17, 24.091], [5.081, 0.002, 20.509], [6.688, 1.321, 20.923], [8.525, 5.19, 20.418], [10.263, 1.583, 22.99], [5.013, 5.42, 22.505], [4.705, 6.621, 18.813], [8.395, 6.265, 18.724], [6.378, 8.611, 17.447], [6.819, 4.185, 20.404], [8.65, 9.428, 13.694], [3.794, 5.413, 16.972], [5.077, 2.588, 11.288], [9.995, 0.419, 14.39], [10.013, 5.214, 17.344], [5.813, 10.169, 15.261], [7.552, 8.688, 15.473], [7.505, 9.975, 11.88], [3.678, 2.504, 18.835], [8.522, 1.516, 18.801], [6.684, 9.34, 20.367], [7.839, 4.052, 17.059], [3.436, 8.722, 17.471], [3.552, 6.892, 15.453], [2.033, 5.593, 13.854], [4.58, 6.231, 13.103], [5.164, 1.746, 14.847]]}, "structure_after_r2SCAN": {"cell_angstrom": [10.5, 10.5, 30.0], "elements": "O O O O O Si Si O Si Si Si Si O O O O O O Si O O O Si O Si Si O Si Si O O O O O O Si O O O O Si O O O O Si Si Si O O O Si Si Si O O O O O O O Si O O O Si O O Si Si O O Hf O O O Hf Hf O O O O Hf O O Hf O O Hf O Hf O O O Hf O O O O O Hf Hf O O O O O O O Hf O O O O O O O Hf Hf Hf Hf O O O O O Hf O O Hf Hf O O Hf Hf O O Hf Hf O Hf Hf O O O O O O Tb Tb Tb Pr O Tb Pr Tb O O O O O O O Tb", "tags": "00011101110100101100001110110011101000110001010010101100001001111000111112211211212111211122221112222112222221121112112221112222221211211211122111111111111111111111", "positions_angstrom": [[0.65, 7.372, 8.934], [7.923, 1.244, 9.163], [8.606, 9.774, 6.15], [2.141, 3.342, 12.385], [3.056, 9.732, 10.898], [7.824, 6.707, 10.311], [7.054, 9.508, 6.592], [6.611, 6.853, 11.334], [8.06, 2.847, 9.528], [5.841, 7.167, 12.747], [3.577, 5.791, 7.525], [3.65, 8.448, 11.686], [9.646, 9.429, 8.457], [1.666, 3.479, 5.598], [8.767, 8.075, 10.422], [0.365, 2.667, 7.696], [10.398, 4.581, 12.603], [3.786, 7.246, 10.614], [6.63, 6.561, 7.328], [2.725, 1.775, 7.219], [2.504, 6.864, 6.926], [7.392, 6.573, 8.772], [2.165, 1.859, 13.021], [1.339, 1.744, 14.401], [6.154, 3.717, 17.057], [6.426, 0.661, 8.9], [5.706, 0.546, 10.324], [9.154, 4.253, 11.639], [10.016, 9.482, 6.889], [9.395, 3.806, 5.825], [9.37, 3.135, 10.474], [8.812, 5.573, 10.796], [0.699, 10.412, 16.339], [0.58, 0.2, 6.706], [8.024, 3.841, 12.732], [1.262, 1.297, 7.709], [8.175, 3.65, 8.138], [7.003, 2.709, 5.899], [6.747, 3.263, 10.312], [8.868, 1.281, 12.482], [0.353, 3.848, 6.549], [1.536, 0.612, 9.138], [5.041, 6.431, 7.616], [1.406, 0.944, 11.881], [3.737, 4.37, 6.779], [3.219, 6.705, 13.918], [5.783, 1.675, 6.208], [3.136, 2.977, 6.214], [6.368, 1.793, 12.953], [4.432, 2.27, 5.481], [3.741, 1.562, 13.118], [7.929, 3.869, 6.552], [3.298, 5.684, 10.49], [1.626, 10.451, 10.634], [6.676, 9.743, 8.165], [6.801, 7.912, 6.423], [5.627, 1.62, 7.842], [6.175, 0.134, 5.766], [4.27, 4.527, 10.945], [0.434, 5.36, 7.166], [0.163, 8.031, 6.473], [10.168, 8.472, 9.634], [0.452, 9.33, 10.746], [8.204, 2.081, 14.814], [2.769, 8.025, 13.004], [0.928, 6.899, 7.379], [2.892, 5.455, 8.956], [7.207, 5.324, 6.441], [7.886, 2.316, 13.249], [1.481, 4.794, 12.521], [1.849, 5.668, 11.238], [9.52, 7.669, 16.653], [8.367, 1.947, 17.021], [1.377, 0.09, 22.573], [10.121, 8.195, 24.583], [5.194, 4.138, 18.327], [4.644, 9.904, 17.032], [3.124, 1.507, 23.057], [3.527, 1.059, 16.34], [5.233, 4.15, 15.798], [6.626, 0.137, 24.528], [10.161, 0.852, 20.888], [10.122, 6.755, 23.06], [3.212, 9.333, 20.465], [3.208, 1.35, 20.878], [6.999, 7.818, 19.14], [4.873, 7.87, 22.77], [4.825, 0.521, 18.678], [1.512, 0.197, 20.327], [2.88, 6.627, 20.938], [4.874, 9.343, 24.158], [8.384, 5.341, 22.574], [3.123, 0.137, 24.53], [8.37, 7.867, 22.772], [1.558, 1.78, 16.614], [3.189, 4.18, 20.188], [5.191, 8.679, 12.279], [6.62, 8.196, 24.586], [4.873, 2.621, 22.766], [6.625, 5.386, 24.529], [4.874, 4.093, 24.157], [1.33, 5.25, 20.433], [10.213, 2.728, 16.69], [10.126, 5.386, 24.533], [3.124, 5.388, 24.531], [3.124, 8.197, 24.584], [8.385, 0.09, 22.574], [1.376, 5.34, 22.574], [10.126, 0.135, 24.531], [10.078, 9.259, 17.587], [10.12, 4.31, 19.588], [8.374, 2.618, 22.771], [0.977, 9.078, 19.139], [1.702, 1.293, 18.628], [1.607, 6.159, 18.564], [1.373, 7.868, 22.773], [6.268, 2.08, 16.918], [2.741, 7.827, 19.23], [3.122, 6.758, 23.059], [6.621, 6.757, 23.06], [1.374, 9.342, 24.159], [6.819, 7.321, 13.953], [10.178, 6.403, 21.005], [2.492, 3.555, 17.154], [4.878, 0.094, 22.573], [10.126, 2.946, 24.581], [8.374, 9.341, 24.159], [6.622, 2.947, 24.582], [1.376, 2.618, 22.769], [1.376, 4.092, 24.158], [8.231, 0.231, 20.384], [3.126, 2.946, 24.583], [6.663, 6.621, 20.874], [5.037, 5.2, 20.372], [6.623, 1.508, 23.058], [8.636, 9.126, 19.097], [8.671, 10.453, 16.467], [8.377, 4.092, 24.158], [4.939, -0.047, 20.577], [6.552, 1.247, 20.97], [8.412, 5.159, 20.481], [10.125, 1.505, 23.057], [4.875, 5.343, 22.572], [4.647, 6.66, 18.95], [8.243, 6.246, 18.787], [6.229, 8.555, 17.461], [6.718, 4.132, 20.461], [8.569, 9.445, 13.758], [3.665, 5.451, 17.07], [5.0, 2.543, 11.288], [9.864, 0.465, 14.513], [9.901, 5.24, 17.44], [5.735, 10.17, 15.324], [7.455, 8.666, 15.523], [7.487, 9.996, 11.893], [3.612, 2.462, 18.858], [8.429, 1.429, 18.864], [6.508, 9.258, 20.428], [7.751, 4.066, 17.123], [3.306, 8.605, 17.518], [3.52, 6.88, 15.45], [2.042, 5.562, 13.828], [4.57, 6.222, 13.091], [5.118, 1.754, 14.926]]}, "notes_on_the_results": {"known_limit": "Where our DFT code holds a lanthanide's 4f shell in the core, it uses pslibrary's PAW files with an added f projector. That projector was set by agreement with VASP, so a repeat in VASP isn't wholly independent. "}, "run_times": ["melt and quench of 2 cells with the learned potential PET-MAD, 64 runs (164 atoms): 2,642 to 5,636 s each on 4 vCPUs (AMD EPYC, Intel Xeon).", "r²SCAN relaxation in our DFT code, 128 runs (164 atoms): 145 to 1,518 s each on 16 vCPUs (AMD EPYC, Intel Xeon).", "HSE06 single point in our DFT code, 4 runs (164 atoms): 459 to 726 s each on 16 vCPUs (AMD EPYC)."]}